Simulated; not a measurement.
{"material": "amorphous Sn₄₄Si₂₉Zn₁₅In₁₂ oxide", "nominal_atomic_percent": {"In": 4.3, "O": 64.16, "Si": 10.39, "Sn": 15.77, "Zn": 5.38}, "how_its_cells_were_made": "The learned potential PET-MAD-S 1.6 cooled 6 melts of about 100 atoms (starting temperature 3700 to 3800 K) at 82 to 85 K/ps, with its pressure corrected to DFT's, to 45% of their starting temperature, and then to 300 K in a few ps. VASP, in r²SCAN+rVV10 without spin, then relaxed each glass's atoms and volume at 0 K. Springs kept the hot anions from pairing. So fast a quench leaves more disorder than a real glass has, and the composition may really crystallise or unmix.", "cell": "Number 5 of 6. One cell's values scatter about the glass's.", "atoms_in_the_cell": {"In": 6, "O": 66, "Si": 10, "Sn": 16, "Zn": 5}, "structure": {"method": "A learned potential's quench, last relaxed in r²SCAN+rVV10 by our DFT code.", "cubic_cell_side_angstrom": 11.063, "positions_angstrom": {"In": [[6.03, 1.81, 4.98], [3.74, 4.52, 5.86], [8.39, 9.12, 0.29], [5.3, 3.18, 0.85], [1.69, 6.61, 3.72], [10.07, 6.11, 6.57]], "O": [[9.87, 1.62, 3.3], [1.44, 2.24, 3.43], [4.21, 7.28, 10.18], [2.97, 2.55, 0.07], [8.28, 6.36, 5.42], [7.15, 6.42, 2.76], [0.25, 5.75, 5.05], [5.64, 1.65, 7.11], [3.8, 10.08, 0.55], [3.39, 3.29, 7.48], [9.19, 3.74, 9.9], [4.84, 9.56, 7.82], [3.9, 6.16, 7.36], [3.19, 0.7, 2.72], [9.98, 9.05, 9.88], [8.22, 0.15, 0.37], [4.04, 2.43, 4.69], [6.27, 3.26, 2.9], [8.43, 2.9, 1.08], [0.9, 2.23, 8.66], [8.09, 9.6, 2.66], [10.45, 9.06, 1.21], [5.0, 9.9, 2.87], [0.94, 0.39, 0.61], [6.73, 7.97, 0.88], [6.65, 9.2, 9.75], [10.91, 10.28, 3.45], [9.98, 7.66, 3.39], [4.56, 4.29, 9.94], [3.61, 3.4, 2.38], [1.92, 3.76, 5.38], [3.47, 6.24, 4.61], [7.49, 9.83, 7.41], [2.43, 0.57, 6.37], [1.17, 4.87, 2.74], [9.06, 7.16, 8.17], [6.32, 2.33, 10.18], [7.67, 3.14, 5.16], [0.5, 7.42, 8.41], [1.76, 7.97, 11.02], [1.42, 8.34, 2.8], [1.56, 10.46, 9.31], [6.09, 8.33, 4.7], [10.15, 9.41, 7.3], [2.93, 5.86, 1.04], [5.72, 5.26, 1.22], [0.23, 4.87, 8.01], [5.4, 0.99, 1.41], [3.82, 1.1, 8.97], [8.56, 5.95, 0.76], [6.08, 4.42, 7.77], [0.36, 3.32, 0.62], [8.69, 9.19, 5.17], [9.06, 0.43, 5.95], [3.73, 8.9, 5.22], [10.83, 2.74, 6.19], [10.64, 5.86, 10.4], [9.67, 4.27, 3.05], [7.38, 0.95, 3.6], [6.15, 7.45, 7.62], [6.84, 6.12, 10.15], [5.27, 10.92, 5.3], [2.14, 5.74, 9.67], [8.84, 4.55, 7.4], [9.08, 1.42, 8.67], [5.65, 5.36, 5.2]], "Si": [[3.1, 2.2, 3.39], [4.26, 10.96, 1.8], [0.62, 5.93, 9.18], [10.18, 8.3, 8.47], [6.95, 6.32, 0.93], [8.84, 10.03, 6.58], [4.99, 9.57, 4.44], [2.77, 6.77, 10.78], [10.94, 8.79, 2.76], [6.33, 9.02, 8.19]], "Sn": [[9.83, 4.45, 0.77], [8.03, 7.77, 3.88], [0.73, 9.59, 10.86], [4.2, 0.19, 7.13], [10.09, 3.06, 8.11], [4.71, 7.28, 5.93], [9.09, 10.94, 4.01], [1.72, 2.35, 6.8], [5.23, 5.94, 8.97], [8.23, 1.86, 10.38], [4.99, 2.8, 8.66], [2.04, 1.18, 10.04], [2.12, 4.06, 1.14], [7.29, 4.79, 6.19], [0.24, 3.82, 4.25], [8.23, 2.85, 3.12]], "Zn": [[0.44, 0.91, 2.37], [8.58, 5.67, 9.45], [5.14, 8.86, 10.96], [5.74, 5.14, 3.21], [6.99, 0.04, 1.9]]}}, "density": {"method": "The volume that VASP's r²SCAN+rVV10 gave after the learned potential's quench.", "known_error": "It was 4% from the measured density (root mean square) in 45 oxide glasses and dense films.", "g_per_cm3": 5.21}, "thermal_conductivity": {"method": "Calculated by the harmonic theory of Allen and Feldman, in r²SCAN+rVV10 without spin, by our plane-wave PAW DFT code. That relaxed the cell's atoms again at its volume, to 0.003 eV/Å, and found its force constants by perturbation theory, at 500 eV and Γ. They were interpolated to 4×4×4 wavevectors, with the long-ranged forces of the Born charges. A mode's diffusivity sums its couplings to the others by the heat flux, and we gave that sum's delta function a Gaussian's standard deviation of 1.2 meV, which is four spacings of the lower half of the modes. The modes have Bose–Einstein statistics, and the structure is frozen at every temperature. Anharmonicity, the long free paths of sound waves, any electrons' heat and a film's interfaces are left out.", "known_error": "It usually reads low, and it failed its check on films. For about 55 bulk oxide glasses at room temperature, it gave a median 0.8 of the measured value, and 0.65 to 1.1 for eight in ten. About a quarter of those were measured as diffusivities, which we multiplied by our own heat capacities. For 19 oxide and nitride films the median was 0.8 too, but that range was 0.5 to 1.6, and it predicted the changes between one laboratory's films no better than assuming none. In–Zn and In–Ga–Zn oxides read 0.45 to 0.75, and no oxide of Hf or Zr could be checked. Other temperatures are nearly unchecked, and the cold values can be much lower still, as Si₃N₄'s was at 100 K.", "at_300_k_w_per_m_k": 0.645, "along_x_y_and_z_at_300_k_w_per_m_k": [0.596, 0.6, 0.741], "by_temperature_w_per_m_k": {"100 K": 0.368, "150 K": 0.48, "200 K": 0.555, "250 K": 0.608, "300 K": 0.645, "400 K": 0.692, "500 K": 0.718, "600 K": 0.734}}, "dielectric_response": {"method": "Perturbation theory in r²SCAN+rVV10 by our DFT code, on a shifted 2×2×2 mesh, with the ions' part from the harmonic modes at Γ. One soft mode can dominate that part in a cell.", "known_error": "These weren't themselves checked against measurements. In 356 oxide cells both constants were a median 2% above those of a method in VASP, whose static constant erred by about 25% against measured oxides. That one was 1.6 to 1.8 times too high for five of nine films with much La or Zr, and only 0.4 to 0.6 of the four highest measured constants, those of Nb₂O₅, SrTa₂O₆, LaLuO₃ and a bismuth borate.", "electronic_dielectric_constant": 3.53, "static_dielectric_constant": 11.5, "mean_born_charges_e": {"In": 3.27, "O": -1.9, "Si": 3.31, "Sn": 3.9, "Zn": 2.13}}, "run_times": ["r²SCAN+rVV10 relaxation, perturbation theory with a field and Allen–Feldman sums in our DFT code (103 atoms): 610 s on 16 vCPUs (AMD EPYC)."]}